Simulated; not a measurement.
{"formula": "CaIrO3", "space_group": "Cmcm", "property": "relaxed structure and ground state", "method": {"name": "MS2", "program": "VASP 6.6.1", "in_general": "The crystal is relaxed with density functional theory in VASP, a plane-wave PAW code, using MS2, a meta-GGA functional, with spin. DFT starts from a learned potential's guess (PET-MAD or PET-OMat) where that lies near the starting structure, and from the starting structure too where the guess goes far. A few collinear magnetic orders are tried wherever a moment survives, and the relaxation keeps the starting symmetry unless such an order lowers it. All this is at 0 K, for perfectly ordered crystals, without zero-point energy, spin–orbit coupling, a Hubbard U or long-range dispersion forces. VASP gives the energies, forces and stresses, and our own optimiser moves the atoms and the cell, with the stress corrected for the finite cutoff. In our tests, runs on one structure settled in states up to 0.17 eV per atom apart, and volumes were up to 8% too small.", "caveats": ["The ground state's runs didn't search the filling of the open d or f shell, so a state of lower energy, perhaps with a gap, may have been missed.", "In our tests on magnetic metals, MS2's runs in VASP on one structure settled in states up to 0.17 eV per atom apart."]}, "values": {"volume_Å3_per_atom": 11.28, "density_g_per_cm3": 8.26, "formation_energy_eV_per_atom": -1.723, "band_gap_eV": 0.0, "magnetic_order": "antiferromagnetic", "net_spin_moment_μB_per_formula_unit": 0.0, "largest_atomic_spin_moment_μB": 0.41}, "structure": {"cell": {"a": 3.169, "b": 9.771, "c": 7.283}, "sites": [["Ca", "4c", 0, 0.2481, 0.25], ["Ir", "4a", 0, 0, 0], ["O", "4c", 0, 0.9216, 0.25], ["O", "8f", 0, 0.3744, 0.5504]], "relaxed_in": "MS2", "starting_structure": "a measured one from the Crystallography Open Database", "before_relaxation": {"space_group": "Cmcm", "cell": {"a": 3.136, "b": 9.884, "c": 7.299}, "sites": [["Ca", "4c", 0, 0.2504, 0.25], ["Ir", "4a", 0, 0, 0], ["O", "4c", 0, 0.925, 0.25], ["O", "8f", 0, 0.3728, 0.5504]]}}, "measured": ["Measured at 293 K: a = 3.136 Å, b = 9.884 Å and c = 7.299 Å (Martin et al., American Mineralogist, 2007; COD 9010357). The relaxed volume is 0.3% smaller. In the measured cell, the relaxed fractional coordinates put every atom within 0.04 Å of its measured place."], "notes_on_the_results": {"notes": ["Relaxed CaIrO₃: space group Cmcm, 10 atoms in the primitive cell, 11.28 Å³ per atom, 8.26 g/cm³", "Neighbours: Ca has 8 O (2 at 2.32, 4 at 2.46 and 2 at 2.51 Å) [1 more O at 3.19 Å]. Ir has 6 O (2 at 1.98 and 4 at 2.04 Å) [IrO₆ octahedron, angles 78 to 102°]. O1 has 2 Ir at 1.98 Å (134° apart) and 2 Ca at 2.32 Å. O2 has 2 Ir at 2.04 Å (102° apart) and 3 Ca (2 at 2.46 and 1 at 2.51 Å). The shortest Ca–Ir distance is 3.03 Å, Ca–Ca 3.17 Å and Ir–Ir 3.17 Å.", "Formation energy: −1.723 eV per atom, from fcc Ca (space group Fm-3m), fcc Ir (space group Fm-3m) and O₂ molecules.", "Magnetism: undecided, since the lowest states are too close to rank with confidence. One has a net moment of 1.0 μB per formula unit, and the results here are for another, which is antiferromagnetic, with no net moment. Spins are parallel out to 3.17 Å, and opposed in half of the Ir–Ir pairs at 3.64 Å and in half at 4.83 Å. The spins form (001) layers 3.6 Å apart, two up and two down. The moments within atomic spheres, whose radii are about 0.4 of each atom's shortest bond and so grow with it, are Ir ±0.41; O1 ±0.15 and 0.00; O2 ±0.08 μB.", "This is the lowest state found from 11 collinear starts. On the structure relaxed from parallel spins, rougher runs with fewer k-points give the states these energies in meV per Ir, by the share of Ir–Ir pairs that are opposed: this order (none at 3.17 Å, half at 3.65 Å and none at 5.13 Å), −5.6; none at 3.17 Å, half at 3.65 Å and all at 5.13 Å, −1.3; none at 3.17 Å, none at 3.65 Å and all at 5.13 Å, −1.2; parallel, 0; all at 3.17 Å, half at 3.65 Å and half at 5.13 Å (0.3 μB on Ir), +32. With each relaxed and with the full k-points, this state lies 4.1 meV per Ir below parallel spins. The list leaves out further states, from +21 up.", "Band gap (MS2): none, as the valence and conduction bands overlap, by at least 0.40 eV. The density of states at the Fermi level, averaged over about 0.1 eV, is 0.24 per eV per atom."]}, "run_times": {"this_calculation": ["VASP, MS2 single point, 13 runs (light settings): from 88 s (10 atoms, 144 k-points) to 29 min (20 atoms, 80 k-points, spin-polarised) on 4 vCPUs (AMD EPYC), summing to 2.1 h.", "VASP, MS2 single point, 7 runs (spin-polarised): from 4.7 min (10 atoms, 432 k-points) to 19 min (20 atoms, 216 k-points) on 16 vCPUs, summing to 74 min.", "The learned potential PET-OMat, finite-difference Hessian to precondition DFT's relaxation, 4 runs: from 8 s to 13 s (both of those: 20 atoms) on 4 vCPUs (AMD EPYC), summing to 45 s.", "VASP, MS2 relaxation, 3 runs (spin-polarised): from 5.0 min (10 atoms, 160 k-points, 3 steps) to 20 min (20 atoms, 80 k-points, 4 steps) on 16 vCPUs, summing to 34 min.", "VASP, MS2 relaxation (20 atoms, 216 k-points, spin-polarised, 3 steps): 17 min on 32 vCPUs (AMD EPYC).", "VASP, MS2 single point with band energies (20 atoms, 216 k-points, bands at 450 k-points, spin-polarised): 2.0 h on 16 vCPUs (AMD EPYC).", "Together these used 79 vCPU-hours."]}}